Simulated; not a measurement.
{"formula": "NbSe2ICl", "space_group": "P-1", "property": "electric field gradients and quadrupole couplings", "method": {"name": "r²SCAN+rVV10", "program": "dft", "known_error": "In our tests on 74 crystals, 83 quadrupole couplings of various elements lay typically 10% from the measured ones, and within 25% four times in five, though small ones can be far off."}, "notes": ["The gradients are for atoms at rest. Vzz is the tensor's principal value of largest size. A coupling is the size of eQVzz/h, for the isotope's tabulated quadrupole moment Q (Stone, IAEA, INDC(NDS)-0833, 2021). A site's number counts its element's sites in the structure's order.", "Spin–orbit coupling is left out, which can move the gradients at and beside I. In our tests it moved some heavy elements' by next to nothing, and Bi's in Bi₂Se₃ by over half.", "The remaining notes are on the crystal's structure and ground state.", "The gap in r²SCAN+rVV10 is typically 20 to 30% too narrow, by our tests."], "caution": "Some of these results are doubtful; see the notes after them.", "structure": {"cell": {"a": 6.619, "b": 6.78, "c": 7.32, "alpha": 72.36, "beta": 68.05, "gamma": 62.85}, "sites": [["Nb", "2i", 0.2499, 0.1119, 0], ["Se", "2i", 0.3947, 0.9556, 0.3249], ["Se", "2i", 0.4565, 0.2689, 0.129], ["I", "2i", 0.1693, 0.5634, 0.744], ["Cl", "2i", 0.0104, 0.8653, 0.2097]], "relaxed_in": "r²SCAN+rVV10", "starting_structure": "a calculated one, made by putting other elements into a structure from the Materials Project or the Crystallography Open Database and relaxing it with the learned potential PET-OMat"}, "values": {"sites": {"Nb": {"Vzz_1e21_V_per_m2": 6.89, "asymmetry": 0.52, "isotope": "93Nb", "quadrupole_coupling_size_MHz": 53.3, "highest_NQR_line_MHz": 8.68}, "Se1": {"Vzz_1e21_V_per_m2": 40.7, "asymmetry": 0.19}, "Se2": {"Vzz_1e21_V_per_m2": 41.8, "asymmetry": 0.19}, "I": {"Vzz_1e21_V_per_m2": -41.6, "asymmetry": 0.69, "isotope": "127I", "quadrupole_coupling_size_MHz": 692, "highest_NQR_line_MHz": 193}, "Cl": {"Vzz_1e21_V_per_m2": 11.8, "asymmetry": 0.85, "Vzz_axis": "at 28° to its shortest bond (to Nb)", "isotope": "35Cl", "quadrupole_coupling_size_MHz": 23.3, "highest_NQR_line_MHz": 13.0}}}, "ground_state": {"method": "r²SCAN+rVV10", "program": "dft", "energy_above_hull_meV_per_atom": 5, "magnetic_order": "none"}, "notes_on_the_results": {"notes": ["By Löwdin's projections, Cl's p orbital along the axis of Vzz holds 1.68 electrons, and the two across it 1.87 each on average. These counts move charge from anions to cations, so they compare only between sites with like neighbours, and to about 0.03 electron. In our tests an imbalance of under 0.2 electron followed the gradient poorly.", "Where the asymmetry is near 1, Vzz's sign and axis say little."]}, "run_times": {"this_property": ["r²SCAN+rVV10 single point with electric field gradients (10 atoms, 180 k-points): 19 s on 16 vCPUs (Intel Xeon).", "r²SCAN+rVV10 single point (10 atoms, 180 k-points): 17 s on 16 vCPUs (AMD EPYC).", "Together these used 9.6 vCPU-minutes."]}}